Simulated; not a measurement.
{"formula": "BaAu2Al", "space_group": "Pnma", "property": "surface energy and work function", "of": {"face": "(0 0 1)", "termination": "Au, with Al at 0.36 Å beneath it as cut"}, "method": {"name": "r²SCAN on a slab", "program": "dft", "known_error": "In our r²SCAN tests, work functions were 0.2 eV too low on average and up to 0.7 (37 faces of 16 crystals), and five elements' mean surface energies within 21% of measurement; compounds' are untested."}, "notes": ["The surface stress is rough: in our test on one face of a metal, it went from 0.8 to 1.9 N/m with the mesh and the thickness.", "The cut breaks 16.6 Ba–Au (3.49 to 3.65 Å), 5.5 Au–Al (2.57 Å) and 5.5 Ba–Al (3.62 Å) bonds per nm², for the two new faces together.", "The slab is bare and stoichiometric. A learned potential (PET-OMat) chose its cut and starting positions, from which r²SCAN relaxed it. A reconstruction may have been missed, and no other thickness was tried.", "The values leave out spin–orbit coupling."], "values": {"surface_energy_J_per_m2": 0.67, "work_function_eV": 3.08, "tensile_surface_stress_averaged_over_directions_N_per_m": 0.7, "outer_atoms_move_out_from_slab_middle_A": {"Au": -0.11}}, "structure": {"cell": {"a": 7.766, "b": 4.652, "c": 11.054}, "sites": [["Ba", "4c", 0.1462, 0.25, 0.129], ["Au", "4c", 0.1592, 0.25, 0.7992], ["Au", "4c", 0.1829, 0.25, 0.4266], ["Al", "4c", 0.4714, 0.25, 0.894]], "relaxed_in": "r²SCAN", "starting_structure": "a guess, made by putting other elements into another crystal's structure, and relaxing or resizing it with learned potentials", "slab": {"atoms": 16, "thickness_A": 11.1, "surface_cell": {"a": 4.65, "b": 7.77, "gamma": 90.0}}}, "ground_state": {"method": "r²SCAN", "program": "dft", "energy_above_hull_meV_per_atom": 2, "magnetic_order": "none"}, "run_times": {"this_property": ["The learned potential PET-OMat, first guess at the structure, which DFT may not use (16 atoms): 7 s on 4 vCPUs (Intel Xeon).", "The learned potential PET-OMat, screening and relaxations of candidate slabs, 3 runs (at most 112 atoms): from 40 s (1 face) to 4.4 min (15 faces) on 16 vCPUs, summing to 5.8 min.", "r²SCAN relaxation in a fixed cell, 5 runs (cell with vacuum): from 32 s (16 atoms, 40 k-points, 4 steps) to 2.3 min (32 atoms, 32 k-points, 5 steps) on 16 vCPUs (Intel Xeon), summing to 7.5 min.", "r²SCAN single point, 8 runs: from 25 s (16 atoms, 84 k-points, cell with vacuum) to 1.7 min (32 atoms, 48 k-points, cell with vacuum) on 16 vCPUs, summing to 6.6 min.", "Together these used 5.3 vCPU-hours.", "These runs were for 5 cuts of its faces together."]}}